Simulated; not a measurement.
{"formula": "MnGe3Br8", "space_group": "R-3m", "property": "relaxed structure and formation energy", "method": {"name": "r²SCAN+U+rVV10 (U = 1.7 eV on Mn)", "program": "dft", "known_error": "On oxides and halides with a U in our tests, it missed measured formation enthalpies by 0.03 eV per atom and volumes by 2% on average. Its competing phases and elements may have used any of our builds. Put on one zero, their energies agreed within 0.13 meV per atom in nine of ten, but about one magnetic run in fifty ended in another state."}, "notes": ["The hull is built from a list of measured and predicted phases of these elements, in the same method. Most of those were relaxed by a learned potential and then loosely by DFT, which in a few left the potential's cell as it was.", "The energies of the metals with a U, and of O₂, F₂ and Cl₂, each have a shift that is fitted to measured formation enthalpies.", "A label such as Br1 counts that element's sites, in the structure's order.", "Its gap is called direct or indirect in the zone of the magnetic cell, which is twice as large as the crystal's primitive cell and folds its bands.", "In our tests on five chlorides and bromides, the gap in r²SCAN with a U was up to 1.5 eV too narrow.", "r²SCAN+U+rVV10 can choose the wrong magnetic order, or give one to a crystal that really has none."], "structure": {"cell": {"a": 7.941, "c": 18.941}, "sites": [["Mn", "3a", 0, 0, 0], ["Ge", "9e", 0.5, 0, 0], ["Br", "6c", 0, 0, 0.248], ["Br", "18h", 0.161, 0.839, 0.0825]], "relaxed_in": "r²SCAN+U+rVV10 (U = 1.7 eV on Mn)", "before_relaxation": {"source": "a calculated one from the Alexandria database", "space_group": "C2/m", "cell": {"a": 13.975, "b": 8.071, "c": 8.389, "beta": 124.25}, "sites": [["Mn", "2a", 0, 0, 0], ["Ge", "2b", 0, 0.5, 0], ["Ge", "4e", 0.25, 0.25, 0], ["Br", "4i", 0.2348, 0, 0.2233], ["Br", "4i", 0.2543, 0, 0.7663], ["Br", "8j", 0.0044, 0.2391, 0.7769]]}}, "values": {"formation_energy_eV_per_atom": -0.723, "energy_above_hull_meV_per_atom": 14, "band_gap_eV": 2.7, "gap_is_direct": false, "least_direct_gap_eV": 2.79, "density_g_per_cm3": 4.39, "volume_Å3_per_atom": 28.73, "magnetic_order": "antiferromagnetic", "kind_of_order_is_decided_in_this_method": true, "net_moment_μB_per_formula_unit": 0.0, "dimensions_of_bonding": 2, "is_polar": false, "nearest_neighbours_Å": {"Mn–Br": 2.71, "Ge–Br": 2.8}, "neighbours": {"Mn": "6 Br at 2.71 Å [MnBr₆ octahedron]", "Ge": "6 Br (2 at 2.80 and 4 at 2.81 Å) [GeBr₆ octahedron, angles 86 to 94°]", "Br1": "3 Ge at 2.80 Å", "Br2": "1 Mn at 2.71 Å and 2 Ge at 2.81 Å"}, "shortest_distances_of_other_pairs_Å": {"Mn–Ge": 3.97, "Ge–Ge": 3.97}, "lowest_mixture_of_other_formulas": [{"formula": "GeBr2", "space_group": "P2_1/c", "share_of_atoms": 0.75, "formation_energy_eV_per_atom": -0.563, "structure_is_from": "the Materials Project"}, {"formula": "MnBr2", "space_group": "P-3m1", "share_of_atoms": 0.25, "formation_energy_eV_per_atom": -1.259, "structure_is_from": "the Materials Project"}], "energy_above_that_mixture_meV_per_atom": 14}, "notes_on_the_results": {"notes": ["DFT reaches this structure both by itself and after a learned potential has taken the relaxation's first steps. No distortion of lower symmetry was looked for, except any that an order of spins or orbitals brings, so the crystal may be unstable against one.", "The crystal's relaxation began in space group C2/m with 12 atoms in the primitive cell, and ended within 0.03 Å of the higher symmetry of space group R-3m.", "Through its 6 Br, Mn shares edges with 6 Ge. Through its 6 Br, Ge shares edges with 2 Mn and 4 Ge.", "The strongest bonds, judged by their lengths, form layers, and the shortest contact between those is Br–Br at 3.84 Å.", "The formation energy is relative to Mn's fitted energy, diamond Ge and solid Br₂.", "No other structure of this formula was found to lie lower.", "The spins lie 7.8 Å or more apart and hardly couple, so they would be paramagnetic at all but the lowest temperatures.", "Occupations of the d shells' natural orbitals, out of 1 for each spin, with U = 1.7 eV on Mn: Mn, majority 1.00 × 5 and minority 0.10 × 2, 0.03 × 2, 0.02."]}, "run_times": {"relaxation_and_ground_state": ["The learned potential PET-OMat, first guess at the structure, which DFT may not use (12 atoms): 8 s on 4 vCPUs (AMD EPYC).", "r²SCAN+U+rVV10 single point, 6 runs (12 atoms, spin-polarised): from 10 s (3×3×3 k-mesh, light settings) to 13 s (3×3×3 k-mesh) on 4 vCPUs (AMD EPYC), summing to 70 s.", "r²SCAN+U+rVV10 single point, 8 runs (spin-polarised, light settings): from 6 s (24 atoms, 15 k-points) to 11 s (24 atoms, 32 k-points) on 16 vCPUs (AMD EPYC), summing to 67 s.", "r²SCAN+U+rVV10 relaxation, 8 runs (spin-polarised): from 6 s (12 atoms, 16 k-points, 2 steps) to 53 s (24 atoms, 18 k-points, 5 steps) on 16 vCPUs, summing to 2.5 min.", "r²SCAN+U+rVV10 single point with band energies, 2 runs (24 atoms, 64 k-points, spin-polarised): 47 s (bands at 93 k-points) and 68 s (bands at 100 k-points) on 16 vCPUs (AMD EPYC).", "Together these used 94 vCPU-minutes."]}}